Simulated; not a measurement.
{"formula": "Li3VO4·8H2O", "space_group": "P1", "property": "Raman spectrum", "method": {"name": "harmonic modes at Γ, from force constants by displacements in r²SCAN+rVV10, and Born charges and Raman tensors by perturbation theory in r²SCAN, with Placzek's formula for a powder's areas at 532 nm and 300 K, off resonance", "program": "The DFT code, with our own scripts for the modes, their symmetries and their areas", "known_error": "In our tests on 40 insulators, half of 110 measured Raman lines were met within 1.4%, and nine in ten within 7%; the line of largest area was the one that is measured strongest in 8 of 10 crystals (whose spectra we took from memory), and no efficiency was set against a measured one."}, "notes": ["Strongest means of largest area. Widths aren't calculated, and a narrow line may stand taller.", "Only a few kinds of bond are examined in naming a mode's motion, so it may also stretch others.", "Stability away from Γ wasn't calculated.", "The remaining notes are on the crystal's structure and ground state.", "In a chromate or an alkali metal's vanadate, the gap in r²SCAN+rVV10 can be too wide, as four were by 15 to 23% in our tests."], "caution": "Some of these results are doubtful; see the notes after them.", "structure": {"cell": {"a": 5.859, "b": 6.448, "c": 7.229, "alpha": 88.92, "beta": 89.54, "gamma": 88.95}, "sites": [["Li", "1a", 0, 0, 0], ["Li", "1a", 0.0929, 0.6165, 0.4833], ["Li", "1a", 0.5005, 0.1096, 0.7679], ["V", "1a", 0.5861, 0.4913, 0.2692], ["O", "1a", 0.0109, 0.4978, 0.7251], ["O", "1a", 0.0135, 0.911, 0.4967], ["O", "1a", 0.0862, 0.1641, 0.2063], ["O", "1a", 0.0871, 0.7135, 0.0332], ["O", "1a", 0.166, 0.1067, 0.7874], ["O", "1a", 0.4223, 0.5956, 0.4433], ["O", "1a", 0.523, 0.6169, 0.0643], ["O", "1a", 0.523, 0.2338, 0.25], ["O", "1a", 0.5633, 0.9733, 0.5354], ["O", "1a", 0.5668, 0.4042, 0.7547], ["O", "1a", 0.6655, -0.0041, 0.9816], ["O", "1a", 0.8719, 0.5117, 0.3106], ["H", "1a", 0.0373, 0.5794, 0.8374], ["H", "1a", 0.0469, 0.9996, 0.3866], ["H", "1a", 0.1147, 0.0334, 0.6757], ["H", "1a", 0.1188, 0.2533, 0.7661], ["H", "1a", 0.2513, 0.1968, 0.2172], ["H", "1a", 0.2521, 0.6789, 0.0523], ["H", "1a", 0.4992, 0.482, 0.6482], ["H", "1a", 0.4997, 0.8379, 0.5005], ["H", "1a", 0.538, 0.486, 0.8683], ["H", "1a", 0.541, 0.0693, 0.4269], ["H", "1a", 0.6115, 0.0846, 0.086], ["H", "1a", 0.6153, 0.8529, 0.0143], ["H", "1a", 0.8461, 0.9268, 0.5139], ["H", "1a", 0.8467, 0.4645, 0.73], ["H", "1a", 1.0018, 0.2916, 0.2442], ["H", "1a", 1.0032, 0.6399, 0.1337]], "relaxed_in": "r²SCAN+rVV10", "starting_structure": "a calculated one from the Materials Project"}, "values": {"lines_allowed_by_symmetry": 93, "strongest_line_cm-1": 3191, "strongest_line_percent_of_area": 8, "strongest_line_efficiency_1e-9_per_cm_per_sr": 34, "total_efficiency_1e-9_per_cm_per_sr": 420, "lines": [{"frequency_cm-1": 66, "symmetry": "A", "area_percent_of_strongest": 5, "kinetic_energy_and_motion": "O 81%; shifts H₂O groups"}, {"frequency_cm-1": 85, "symmetry": "A", "area_percent_of_strongest": 3, "kinetic_energy_and_motion": "O 83%; shifts H₂O groups"}, {"frequency_cm-1": 88, "symmetry": "A", "area_percent_of_strongest": 2, "kinetic_energy_and_motion": "O 86%; shifts H₂O groups"}, {"frequency_cm-1": 114, "symmetry": "A", "area_percent_of_strongest": 5, "kinetic_energy_and_motion": "O 75%; shifts H₂O groups"}, {"frequency_cm-1": 127, "symmetry": "A", "area_percent_of_strongest": 2, "kinetic_energy_and_motion": "O 91%; shifts H₂O groups"}, {"frequency_cm-1": 130, "symmetry": "A", "area_percent_of_strongest": 2, "kinetic_energy_and_motion": "O 85%; shifts H₂O groups"}, {"frequency_cm-1": 140, "symmetry": "A", "area_percent_of_strongest": 4, "kinetic_energy_and_motion": "O 86%; shifts H₂O groups"}, {"frequency_cm-1": 154, "symmetry": "A", "area_percent_of_strongest": 11, "kinetic_energy_and_motion": "O 74%; shifts H₂O groups"}, {"frequency_cm-1": 166, "symmetry": "A", "area_percent_of_strongest": 3, "kinetic_energy_and_motion": "O 80%; shifts H₂O groups"}, {"frequency_cm-1": 180, "symmetry": "A", "area_percent_of_strongest": 10, "kinetic_energy_and_motion": "O 81%; shifts H₂O groups"}, {"frequency_cm-1": 195, "symmetry": "A", "area_percent_of_strongest": 3, "kinetic_energy_and_motion": "O 77%; shifts H₂O groups"}, {"frequency_cm-1": 207, "symmetry": "A", "area_percent_of_strongest": 5, "kinetic_energy_and_motion": "O 79%; shifts H₂O groups"}, {"frequency_cm-1": 209, "symmetry": "A", "area_percent_of_strongest": 3, "kinetic_energy_and_motion": "O 80%; shifts H₂O groups"}, {"frequency_cm-1": 215, "symmetry": "A", "area_percent_of_strongest": 3, "kinetic_energy_and_motion": "O 81%; shifts H₂O groups"}, {"frequency_cm-1": 223, "symmetry": "A", "area_percent_of_strongest": 2, "kinetic_energy_and_motion": "O 80%; shifts H₂O groups"}, {"frequency_cm-1": 243, "symmetry": "A", "area_percent_of_strongest": 5, "kinetic_energy_and_motion": "O 84%; shifts H₂O groups"}, {"frequency_cm-1": 246, "symmetry": "A", "area_percent_of_strongest": 4, "kinetic_energy_and_motion": "O 83%; shifts H₂O groups"}, {"frequency_cm-1": 254, "symmetry": "A", "area_percent_of_strongest": 8, "kinetic_energy_and_motion": "O 82%; shifts H₂O groups"}, {"frequency_cm-1": 256, "symmetry": "A", "area_percent_of_strongest": 7, "kinetic_energy_and_motion": "O 79%; shifts H₂O groups"}, {"frequency_cm-1": 264, "symmetry": "A", "area_percent_of_strongest": 6, "kinetic_energy_and_motion": "O 84%; shifts H₂O groups"}, {"frequency_cm-1": 273, "symmetry": "A", "area_percent_of_strongest": 5, "kinetic_energy_and_motion": "O 83%; shifts H₂O groups"}, {"frequency_cm-1": 280, "symmetry": "A", "area_percent_of_strongest": 4, "kinetic_energy_and_motion": "O 83%; shifts H₂O groups"}, {"frequency_cm-1": 292, "symmetry": "A", "area_percent_of_strongest": 5, "kinetic_energy_and_motion": "O 87%; shifts H₂O groups"}, {"frequency_cm-1": 298, "symmetry": "A", "area_percent_of_strongest": 3, "kinetic_energy_and_motion": "O 90%; shifts H₂O groups"}, {"frequency_cm-1": 311, "symmetry": "A", "area_percent_of_strongest": 3, "kinetic_energy_and_motion": "O 85%; shifts H₂O groups"}, {"frequency_cm-1": 323, "symmetry": "A", "area_percent_of_strongest": 6, "kinetic_energy_and_motion": "O 87%; shifts H₂O groups"}, {"frequency_cm-1": 333, "symmetry": "A", "area_percent_of_strongest": 26, "kinetic_energy_and_motion": "O 79%"}, {"frequency_cm-1": 346, "symmetry": "A", "area_percent_of_strongest": 30, "kinetic_energy_and_motion": "O 81%; shifts H₂O groups"}, {"frequency_cm-1": 352, "symmetry": "A", "area_percent_of_strongest": 57, "kinetic_energy_and_motion": "O 92%"}, {"frequency_cm-1": 364, "symmetry": "A", "area_percent_of_strongest": 34, "kinetic_energy_and_motion": "O 88%"}, {"frequency_cm-1": 376, "symmetry": "A", "area_percent_of_strongest": 28, "kinetic_energy_and_motion": "O 80%"}, {"frequency_cm-1": 390, "symmetry": "A", "area_percent_of_strongest": 12, "kinetic_energy_and_motion": "O 79%"}, {"frequency_cm-1": 447, "symmetry": "A", "area_percent_of_strongest": 5, "kinetic_energy_and_motion": "Li 73%, O 22%"}, {"frequency_cm-1": 458, "symmetry": "A", "area_percent_of_strongest": 2, "kinetic_energy_and_motion": "Li 69%, O 29%"}, {"frequency_cm-1": 461, "symmetry": "A", "area_percent_of_strongest": 4, "kinetic_energy_and_motion": "Li 73%, O 22%"}, {"frequency_cm-1": 473, "symmetry": "A", "area_percent_of_strongest": 2, "kinetic_energy_and_motion": "Li 71%, O 25%"}, {"frequency_cm-1": 481, "symmetry": "A", "area_percent_of_strongest": "<1", "kinetic_energy_and_motion": "Li 71%, O 26%"}, {"frequency_cm-1": 492, "symmetry": "A", "area_percent_of_strongest": 2, "kinetic_energy_and_motion": "Li 68%, O 28%"}, {"frequency_cm-1": 504, "symmetry": "A", "area_percent_of_strongest": "<1", "kinetic_energy_and_motion": "Li 71%, O 25%"}, {"frequency_cm-1": 520, "symmetry": "A", "area_percent_of_strongest": "<1", "kinetic_energy_and_motion": "Li 70%, O 24%"}, {"frequency_cm-1": 529, "symmetry": "A", "area_percent_of_strongest": "<1", "kinetic_energy_and_motion": "Li 73%, O 24%"}, {"frequency_cm-1": 656, "symmetry": "A", "area_percent_of_strongest": 2, "kinetic_energy_and_motion": "H 94%; turns H₂O groups"}, {"frequency_cm-1": 663, "symmetry": "A", "area_percent_of_strongest": "<1", "kinetic_energy_and_motion": "H 96%; turns H₂O groups"}, {"frequency_cm-1": 698, "symmetry": "A", "area_percent_of_strongest": 1, "kinetic_energy_and_motion": "H 93%; turns H₂O groups"}, {"frequency_cm-1": 726, "symmetry": "A", "area_percent_of_strongest": "<1", "kinetic_energy_and_motion": "H 97%; turns H₂O groups"}, {"frequency_cm-1": 737, "symmetry": "A", "area_percent_of_strongest": "<1", "kinetic_energy_and_motion": "H 94%; turns H₂O groups"}, {"frequency_cm-1": 752, "symmetry": "A", "area_percent_of_strongest": "<1", "kinetic_energy_and_motion": "H 90%; turns H₂O groups"}, {"frequency_cm-1": 760, "symmetry": "A", "area_percent_of_strongest": 5, "kinetic_energy_and_motion": "H 65%, O 24%; turns H₂O groups"}, {"frequency_cm-1": 770, "symmetry": "A", "area_percent_of_strongest": 5, "kinetic_energy_and_motion": "O 44%, H 29%, V 26%; stretches V–O"}, {"frequency_cm-1": 782, "symmetry": "A", "area_percent_of_strongest": 12, "kinetic_energy_and_motion": "H 62%, O 25%; turns H₂O groups"}, {"frequency_cm-1": 785, "symmetry": "A", "area_percent_of_strongest": 18, "kinetic_energy_and_motion": "H 84%; turns H₂O groups"}, {"frequency_cm-1": 797, "symmetry": "A", "area_percent_of_strongest": 5, "kinetic_energy_and_motion": "O 44%, H 33%, V 22%; stretches V–O"}, {"frequency_cm-1": 814, "symmetry": "A", "area_percent_of_strongest": 17, "kinetic_energy_and_motion": "O 47%, H 33%, V 20%; stretches V–O"}, {"frequency_cm-1": 829, "symmetry": "A", "area_percent_of_strongest": 13, "kinetic_energy_and_motion": "H 79%, O 17%; turns H₂O groups"}, {"frequency_cm-1": 836, "symmetry": "A", "area_percent_of_strongest": 14, "kinetic_energy_and_motion": "H 83%; turns H₂O groups"}, {"frequency_cm-1": 858, "symmetry": "A", "area_percent_of_strongest": 14, "kinetic_energy_and_motion": "H 83%; turns H₂O groups"}, {"frequency_cm-1": 863, "symmetry": "A", "area_percent_of_strongest": 41, "kinetic_energy_and_motion": "O 59%, H 40%"}, {"frequency_cm-1": 899, "symmetry": "A", "area_percent_of_strongest": 2, "kinetic_energy_and_motion": "H 94%; turns H₂O groups"}, {"frequency_cm-1": 910, "symmetry": "A", "area_percent_of_strongest": 2, "kinetic_energy_and_motion": "H 95%; turns H₂O groups"}, {"frequency_cm-1": 915, "symmetry": "A", "area_percent_of_strongest": 2, "kinetic_energy_and_motion": "H 94%; turns H₂O groups"}, {"frequency_cm-1": 930, "symmetry": "A", "area_percent_of_strongest": 1, "kinetic_energy_and_motion": "H 96%; turns H₂O groups"}, {"frequency_cm-1": 954, "symmetry": "A", "area_percent_of_strongest": "<1", "kinetic_energy_and_motion": "H 97%; turns H₂O groups"}, {"frequency_cm-1": 964, "symmetry": "A", "area_percent_of_strongest": 4, "kinetic_energy_and_motion": "H 94%; turns H₂O groups"}, {"frequency_cm-1": 974, "symmetry": "A", "area_percent_of_strongest": 1, "kinetic_energy_and_motion": "H 97%; turns H₂O groups"}, {"frequency_cm-1": 991, "symmetry": "A", "area_percent_of_strongest": "<1", "kinetic_energy_and_motion": "H 93%; turns H₂O groups"}, {"frequency_cm-1": 1007, "symmetry": "A", "area_percent_of_strongest": 3, "kinetic_energy_and_motion": "H 95%; turns H₂O groups"}, {"frequency_cm-1": 1021, "symmetry": "A", "area_percent_of_strongest": 3, "kinetic_energy_and_motion": "H 93%; turns H₂O groups"}, {"frequency_cm-1": 1038, "symmetry": "A", "area_percent_of_strongest": 2, "kinetic_energy_and_motion": "H 94%; turns H₂O groups"}, {"frequency_cm-1": 1082, "symmetry": "A", "area_percent_of_strongest": "<1", "kinetic_energy_and_motion": "H 96%; turns H₂O groups"}, {"frequency_cm-1": 1639, "symmetry": "A", "area_percent_of_strongest": 1, "kinetic_energy_and_motion": "H 94%; bends H₂O groups"}, {"frequency_cm-1": 1647, "symmetry": "A", "area_percent_of_strongest": "<1", "kinetic_energy_and_motion": "H 94%; bends H₂O groups"}, {"frequency_cm-1": 1656, "symmetry": "A", "area_percent_of_strongest": 1, "kinetic_energy_and_motion": "H 94%; bends H₂O groups"}, {"frequency_cm-1": 1674, "symmetry": "A", "area_percent_of_strongest": 4, "kinetic_energy_and_motion": "H 94%; bends H₂O groups"}, {"frequency_cm-1": 1687, "symmetry": "A", "area_percent_of_strongest": 3, "kinetic_energy_and_motion": "H 94%; bends H₂O groups"}, {"frequency_cm-1": 1694, "symmetry": "A", "area_percent_of_strongest": "<1", "kinetic_energy_and_motion": "H 94%; bends H₂O groups"}, {"frequency_cm-1": 1708, "symmetry": "A", "area_percent_of_strongest": 1, "kinetic_energy_and_motion": "H 95%; bends H₂O groups"}, {"frequency_cm-1": 1720, "symmetry": "A", "area_percent_of_strongest": "<1", "kinetic_energy_and_motion": "H 95%; bends H₂O groups"}, {"frequency_cm-1": 2984, "symmetry": "A", "area_percent_of_strongest": 71, "kinetic_energy_and_motion": "H 92%; stretches O–H"}, {"frequency_cm-1": 3015, "symmetry": "A", "area_percent_of_strongest": 38, "kinetic_energy_and_motion": "H 93%; stretches O–H"}, {"frequency_cm-1": 3019, "symmetry": "A", "area_percent_of_strongest": 55, "kinetic_energy_and_motion": "H 93%; stretches O–H"}, {"frequency_cm-1": 3062, "symmetry": "A", "area_percent_of_strongest": 26, "kinetic_energy_and_motion": "H 94%; stretches O–H"}, {"frequency_cm-1": 3070, "symmetry": "A", "area_percent_of_strongest": 65, "kinetic_energy_and_motion": "H 94%; stretches O–H"}, {"frequency_cm-1": 3088, "symmetry": "A", "area_percent_of_strongest": 27, "kinetic_energy_and_motion": "H 92%; stretches O–H antisymmetrically"}, {"frequency_cm-1": 3101, "symmetry": "A", "area_percent_of_strongest": 24, "kinetic_energy_and_motion": "H 92%; stretches O–H antisymmetrically"}, {"frequency_cm-1": 3135, "symmetry": "A", "area_percent_of_strongest": 29, "kinetic_energy_and_motion": "H 93%; stretches O–H"}, {"frequency_cm-1": 3145, "symmetry": "A", "area_percent_of_strongest": 28, "kinetic_energy_and_motion": "H 92%; stretches O–H"}, {"frequency_cm-1": 3152, "symmetry": "A", "area_percent_of_strongest": 61, "kinetic_energy_and_motion": "H 95%; stretches O–H"}, {"frequency_cm-1": 3191, "symmetry": "A", "area_percent_of_strongest": 100, "kinetic_energy_and_motion": "H 95%; stretches O–H"}, {"frequency_cm-1": 3238, "symmetry": "A", "area_percent_of_strongest": 96, "kinetic_energy_and_motion": "H 96%; stretches O–H symmetrically"}, {"frequency_cm-1": 3261, "symmetry": "A", "area_percent_of_strongest": 19, "kinetic_energy_and_motion": "H 93%; stretches O–H"}, {"frequency_cm-1": 3294, "symmetry": "A", "area_percent_of_strongest": 21, "kinetic_energy_and_motion": "H 94%; stretches O–H"}, {"frequency_cm-1": 3298, "symmetry": "A", "area_percent_of_strongest": 46, "kinetic_energy_and_motion": "H 94%; stretches O–H"}, {"frequency_cm-1": 3337, "symmetry": "A", "area_percent_of_strongest": 23, "kinetic_energy_and_motion": "H 96%; stretches O–H symmetrically"}], "optical_modes_by_where_symmetry_allows_them": {"Raman and infrared": "93A"}, "mean_electronic_permittivity": 2.38}, "ground_state": {"method": "r²SCAN+rVV10", "program": "dft", "energy_above_hull_meV_per_atom": 0, "magnetic_order": "none"}, "notes_on_the_results": {"notes": ["The line at 3238 cm⁻¹ is 96% as strong as the strongest, so a small error could make them change places.", "In the vibration at 3191 cm⁻¹, with the largest move of an atom taken as 0.1 Å, the first-order changes of length include −0.04 to +0.11 Å for O–H (0.99 to 1.00 Å long).", "For the three strongest lines, the sites with at least 15% of the kinetic energy are: H4 (21%) in the A line at 3191 cm⁻¹; H4 (25%), H16 (20%) and H7 (16%) in the A line at 3238 cm⁻¹; H11 (68%) in the A line at 2984 cm⁻¹. An element's sites are numbered in the structure's order.", "Polar modes are given at their transverse frequencies, with only the Raman area that is scattered within about 15 cm⁻¹ of those. Their longitudinal and oblique waves scatter at other frequencies, up to 3350 cm⁻¹, and are left out of the lines, the total and the shares."]}, "run_times": {"this_property": ["r²SCAN+rVV10 finite-difference Γ-point phonons with their ground state (32 atoms, 36 k-points): 9.9 min on 16 vCPUs (AMD EPYC).", "r²SCAN DFPT permittivity and Born charges with their ground state (32 atoms, 36 k-points, further k-points of its own for the field's response): 15 s on 16 vCPUs (AMD EPYC).", "r²SCAN DFPT Raman tensors and χ⁽²⁾ with their ground state (32 atoms, 3×3×3 k-mesh, further k-points of its own for the field's response): 72 s on 16 vCPUs (AMD EPYC).", "Together these used 3.0 vCPU-hours."]}}